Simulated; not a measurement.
{"material": "amorphous SiO₂/largely crystalline HfO₂ with an oxide layer of 50% Lu and 50% Mo", "family": "dipole layers between amorphous silica and largely crystalline hafnia", "design": {"dopant": "Lu", "codopant": "Mo", "share": 50}, "added_cations_1e14_per_cm2": {"Lu": 3.63, "Mo": 3.63}, "method": "Learned potentials made this structure. NEP89 quenched the two films, and PET-MAD relaxed them, and then, with every mass set to 25 u, melted the middle of the stack at 5000 K, held it at 3200 K for 4.5 ps, cooled it to 1400 K in 9 ps and then to 100 K, and relaxed it. r²SCAN at 500 eV (PAW, Γ point, dipole correction) then relaxed it for up to 12 steps, towards 0.12 eV/Å. Atoms tagged 0 stayed where the potentials put them, and those tagged 2 moved as one body. The undoped stacks' and crystalline oxides' values were calculated beforehand in the DFT code, with the same PAW files. A threshold shift is the vacuum step of a blank, which is the same stack with a layer of HfO₂, less this stack's.", "check_against_measurements": "This method missed its check: for six elements, differences between mean shifts were 0.32 V off, where 0.25 was allowed and predicting no change gives 0.44. That supports a large change's direction, and not its size. The other quantities are unchecked. No measured shift was compared for Lu. No measured shift was compared for Mo.", "limits": "There is no silicon channel, gate metal or fixed charge, and the layer was put at the interface by hand. The potentials have no explicit long-range electrostatics. PET-MAD's energies favour large dipoles more than r²SCAN's do, so it probably exaggerates differences between layers. The slab's free faces can set its gap. The melt's height is fixed by an assumed volume for each oxide, which the added thickness mostly repeats.", "note": "This is one small glass. Its step scatters from glass to glass by 0.6 to 1.2 V, depending on the layer, so only the mean of many is a prediction. A state's shares are as the DFT code divides it among the atoms, and another division would give other shares.", "zero_of_the_shifts": "The blank only adds HfO₂ to HfO₂, which should shift nothing, yet its vacuum step lies 0.26 ± 0.05 V from that of the stack with no layer, for an unknown cause. So the zero of these shifts is unsure by about that much, and those from the blank were mostly more negative than the measured ones. This layer's mean shift is negative from the blank and positive from the stack with no layer, so the calculation doesn't show which way it moves a threshold.", "threshold_shift_of_all_cells_V": {"mean": -0.122, "standard_error": 0.081, "cells": 127, "mean_from_the_stack_with_no_layer": 0.147}, "r2SCAN": {"vacuum_step_hafnia_less_silica_eV": -2.888, "slab_gap_eV": 0.611, "highest_filled_state_shares": {"Si": 0.03, "O": 0.86, "Hf": 0.0, "Mo": 0.0, "Lu": 0.11}, "lowest_empty_state_shares": {"Si": 0.0, "O": 0.35, "Hf": 0.04, "Mo": 0.6, "Lu": 0.0}, "threshold_shift_V": 1.727, "largest_force_left_eV_per_angstrom": 0.148, "dopants": {"Lu": {"effective_coordination_number": 5.54, "oxygen_bond_angstrom": 2.212, "share_of_its_oxygens_on_Si": 0.5, "share_of_its_oxygens_on_Hf": 0.35}, "Mo": {"effective_coordination_number": 4.1, "oxygen_bond_angstrom": 1.824, "share_of_its_oxygens_on_Si": 0.0, "share_of_its_oxygens_on_Hf": 0.61}}, "Si_O_Si_bridges": 44, "oxygens_on_one_Si": 8, "O_O_bonds": 0}, "structure_from_the_learned_potentials": {"cell_angstrom": [10.5, 10.5, 30.0], "elements": "Si Si O O Si O Si O Si Si O O O O O O Si O O Si O O Si O O O O O Si O O O O Si O O Si Si O O Si O Si Si O O Si Si O O O O O O Si O O O O O O O Si O O Si O Si Si O O Si O O O O O O Hf O Hf O O O Hf O O O O O O O Hf O O Hf O O O Hf O Hf Hf Hf Hf O Hf O Hf Hf O Hf O O O O O Hf O O Hf Hf O O Hf Hf O O O O O O O O O Hf Hf O O O Hf O Hf Hf O Mo O Mo O Lu O Lu Mo O O Lu O O O Lu O Mo O O O O O O O O", "tags": "01010000111000011101111001001111111001100001110001010110001110011110111022211112211121111122122211112122122121122121211221212111121112221121111211111111111111111111111111", "positions_angstrom": [[4.026, 0.804, 6.03], [8.774, 4.417, 13.423], [7.85, 9.579, 5.184], [5.966, 7.063, 12.124], [6.425, 9.243, 5.941], [7.815, 1.216, 8.397], [9.622, 6.257, 5.859], [5.628, 2.714, 8.677], [5.315, 5.863, 11.247], [2.95, 2.996, 11.509], [10.434, 4.41, 9.615], [0.784, 2.546, 5.339], [5.471, 4.987, 5.39], [0.204, 5.222, 5.158], [9.85, 6.064, 7.478], [5.996, 5.758, 9.795], [7.168, 2.548, 9.194], [1.582, 10.335, 9.584], [6.724, 6.075, 7.451], [7.304, 5.631, 8.899], [8.401, 6.704, 9.539], [3.679, 3.711, 10.252], [0.342, 4.517, 11.167], [9.876, 7.841, 5.512], [8.093, 5.905, 5.349], [4.082, 9.744, 12.799], [2.8, 4.302, 5.278], [1.184, 4.244, 7.351], [7.326, 7.202, 13.037], [7.358, 2.274, 10.782], [1.671, 6.222, 8.974], [2.716, 2.192, 8.657], [3.315, 3.599, 12.968], [4.037, 3.214, 8.729], [5.64, 4.536, 12.033], [3.598, 0.368, 7.563], [8.024, 10.09, 8.307], [2.296, 6.569, 10.461], [7.013, 8.27, 14.15], [4.524, 2.376, 5.874], [1.084, 0.961, 5.642], [5.212, 10.276, 5.557], [9.383, 9.387, 5.753], [8.777, 8.049, 10.425], [9.478, 4.498, 11.979], [3.119, 1.4, 11.524], [1.238, 4.073, 5.739], [2.177, 0.593, 8.352], [4.113, 4.438, 7.531], [5.695, 1.734, 12.91], [6.049, 7.687, 5.543], [3.764, 6.164, 10.919], [2.629, 0.649, 5.161], [8.07, 9.358, 9.746], [7.232, 1.817, 12.352], [6.734, 9.429, 7.543], [9.28, 9.691, 7.359], [1.032, 0.646, 7.23], [7.797, 4.043, 8.844], [1.267, 3.236, 11.655], [2.361, 8.154, 10.618], [10.432, 10.447, 5.06], [4.257, 4.004, 5.973], [7.788, 0.399, 12.743], [7.874, 5.747, 13.657], [1.228, 9.269, 10.764], [10.342, 8.509, 10.449], [0.467, 5.274, 8.371], [2.867, 0.23, 12.667], [8.441, 7.726, 11.956], [1.441, 10.039, 12.17], [6.55, 6.152, 5.856], [5.358, 9.868, 24.128], [7.824, 8.449, 22.785], [2.808, 9.992, 24.241], [9.136, 3.328, 20.299], [6.529, 5.036, 18.541], [0.057, 1.314, 22.214], [2.353, 2.999, 18.787], [10.331, 10.02, 24.284], [9.66, 1.445, 23.931], [0.863, 1.362, 18.728], [0.06, 8.298, 22.234], [2.107, 4.852, 15.33], [9.427, 4.783, 23.798], [9.093, 10.159, 20.423], [8.481, 7.045, 16.679], [6.477, 6.577, 20.596], [6.413, 2.982, 19.798], [0.109, 4.927, 22.154], [2.92, 6.649, 24.169], [7.848, 4.597, 22.614], [5.046, 1.285, 19.881], [0.424, 3.108, 24.078], [8.293, 6.475, 24.259], [6.58, 10.053, 22.558], [3.488, 1.326, 18.257], [3.884, 10.155, 20.232], [5.273, 4.944, 22.114], [2.16, 6.883, 18.514], [5.388, 1.393, 22.322], [4.87, 8.25, 19.967], [4.063, 8.332, 23.679], [1.753, 3.104, 22.552], [7.558, 10.118, 18.865], [2.576, 8.358, 22.265], [1.464, 10.055, 22.635], [8.36, 1.506, 18.923], [4.115, 1.145, 23.932], [10.019, 1.507, 20.212], [1.191, 6.735, 20.388], [9.485, 8.124, 23.836], [0.233, 6.535, 24.14], [5.235, 8.368, 22.013], [2.653, 4.897, 22.324], [9.014, 4.882, 18.281], [5.641, 1.836, 24.94], [5.118, 4.76, 20.04], [3.346, 6.458, 16.924], [8.51, 3.055, 24.64], [6.789, 6.424, 22.741], [10.344, 4.903, 20.09], [7.899, 0.965, 23.21], [3.859, 3.071, 20.226], [4.182, 5.032, 23.833], [7.665, 6.68, 18.865], [2.584, 1.058, 14.108], [1.178, 10.003, 20.573], [1.556, 2.719, 16.598], [3.339, 3.109, 24.002], [0.846, 8.6, 18.437], [9.144, 6.593, 20.296], [3.908, 4.156, 17.938], [5.412, 6.861, 24.115], [2.593, 1.24, 22.41], [1.546, 6.559, 22.571], [3.541, 1.075, 15.978], [6.445, 10.202, 20.557], [5.871, 4.388, 24.62], [3.907, 6.382, 19.754], [2.298, 10.177, 18.841], [5.994, 0.653, 18.284], [10.217, 8.455, 20.159], [6.7, 2.902, 23.7], [1.178, 3.11, 20.534], [7.753, 3.317, 18.449], [1.226, 5.838, 11.467], [0.127, 1.18, 16.582], [1.282, 4.786, 18.552], [5.389, 3.598, 13.773], [10.208, 8.519, 15.163], [0.083, 4.564, 16.568], [3.728, 4.868, 16.197], [6.356, 8.289, 18.632], [5.109, 5.306, 15.248], [5.967, 10.022, 13.682], [0.042, 1.369, 14.882], [9.606, 2.614, 17.125], [0.588, 6.677, 17.006], [1.586, 3.054, 14.161], [9.557, 10.231, 17.039], [9.893, 8.108, 16.752], [4.022, 2.977, 15.526], [7.754, 3.125, 13.346], [1.786, 0.072, 16.737], [5.054, 0.116, 15.511], [9.981, 4.197, 14.519], [3.372, 8.501, 18.519], [8.846, 8.442, 18.619], [7.068, 3.022, 16.954]]}, "structure_after_r2SCAN": {"cell_angstrom": [10.5, 10.5, 30.0], "elements": "Si Si O O Si O Si O Si Si O O O O O O Si O O Si O O Si O O O O O Si O O O O Si O O Si Si O O Si O Si Si O O Si Si O O O O O O Si O O O O O O O Si O O Si O Si Si O O Si O O O O O O Hf O Hf O O O Hf O O O O O O O Hf O O Hf O O O Hf O Hf Hf Hf Hf O Hf O Hf Hf O Hf O O O O O Hf O O Hf Hf O O Hf Hf O O O O O O O O O Hf Hf O O O Hf O Hf Hf O Mo O Mo O Lu O Lu Mo O O Lu O O O Lu O Mo O O O O O O O O", "tags": "01010000111000011101111001001111111001100001110001010110001110011110111022211112211121111122122211112122122121122121211221212111121112221121111211111111111111111111111111", "positions_angstrom": [[4.026, 0.804, 6.03], [8.56, 4.493, 13.211], [7.85, 9.579, 5.184], [5.954, 7.179, 11.87], [6.425, 9.243, 5.941], [7.815, 1.216, 8.397], [9.622, 6.257, 5.859], [5.628, 2.714, 8.677], [5.244, 5.878, 11.209], [2.838, 2.988, 11.496], [10.427, 4.367, 9.568], [0.784, 2.546, 5.339], [5.471, 4.987, 5.39], [0.204, 5.222, 5.158], [9.85, 6.064, 7.478], [5.97, 5.507, 9.823], [7.164, 2.544, 9.166], [1.598, 10.296, 9.574], [6.724, 6.075, 7.451], [7.271, 5.579, 8.892], [8.308, 6.69, 9.572], [3.656, 3.676, 10.284], [0.235, 4.518, 11.124], [9.876, 7.841, 5.512], [8.093, 5.905, 5.349], [3.865, 9.742, 12.822], [2.8, 4.302, 5.278], [1.184, 4.244, 7.351], [7.204, 7.303, 12.916], [7.266, 2.298, 10.77], [1.625, 6.252, 8.989], [2.713, 2.19, 8.669], [3.163, 3.583, 12.97], [4.037, 3.214, 8.732], [5.459, 4.726, 12.268], [3.598, 0.368, 7.563], [8.024, 10.09, 8.307], [2.221, 6.579, 10.479], [6.758, 8.298, 14.063], [4.524, 2.376, 5.874], [1.084, 0.961, 5.642], [5.212, 10.276, 5.557], [9.383, 9.387, 5.753], [8.722, 8.055, 10.401], [9.278, 4.547, 11.778], [2.952, 1.393, 11.542], [1.238, 4.073, 5.739], [2.177, 0.593, 8.352], [4.113, 4.438, 7.531], [5.493, 1.821, 12.851], [6.049, 7.687, 5.543], [3.71, 6.161, 10.825], [2.629, 0.649, 5.161], [8.034, 9.378, 9.753], [7.051, 1.884, 12.329], [6.734, 9.429, 7.543], [9.28, 9.691, 7.359], [1.032, 0.646, 7.23], [7.827, 4.015, 8.798], [1.136, 3.24, 11.656], [2.283, 8.145, 10.745], [10.432, 10.447, 5.06], [4.257, 4.004, 5.973], [7.606, 0.485, 12.801], [7.748, 5.85, 13.554], [1.147, 9.264, 10.745], [10.299, 8.469, 10.368], [0.467, 5.274, 8.371], [2.663, 0.243, 12.683], [8.416, 7.832, 11.962], [1.25, 10.06, 12.16], [6.55, 6.152, 5.856], [4.27, 10.079, 23.87], [6.735, 8.66, 22.528], [1.72, 10.203, 23.984], [8.112, 3.46, 20.025], [5.633, 5.232, 18.338], [-1.034, 1.522, 21.959], [1.43, 3.189, 18.588], [9.243, 10.23, 24.027], [8.571, 1.656, 23.674], [-0.09, 1.503, 18.423], [-1.056, 8.485, 21.95], [1.705, 5.009, 15.084], [8.338, 4.994, 23.541], [8.033, 10.368, 20.136], [7.656, 7.102, 16.513], [5.447, 6.84, 20.326], [5.428, 3.166, 19.585], [-0.995, 5.138, 21.877], [1.831, 6.86, 23.911], [6.759, 4.808, 22.357], [3.987, 1.513, 19.765], [-0.665, 3.319, 23.82], [7.204, 6.686, 24.002], [5.491, 10.264, 22.301], [2.556, 1.53, 18.235], [2.876, 10.314, 20.074], [4.209, 5.164, 21.879], [1.242, 7.036, 18.278], [4.299, 1.604, 22.065], [3.888, 8.404, 19.752], [2.974, 8.542, 23.422], [0.664, 3.315, 22.295], [6.481, 10.352, 18.592], [1.487, 8.569, 22.008], [0.376, 10.266, 22.377], [7.462, 1.69, 18.479], [3.026, 1.356, 23.675], [9.053, 1.641, 19.896], [0.144, 6.928, 20.134], [8.396, 8.335, 23.579], [-0.856, 6.746, 23.883], [4.176, 8.581, 21.787], [1.565, 5.107, 22.067], [8.13, 4.858, 17.974], [4.552, 2.046, 24.682], [4.115, 4.953, 19.783], [2.679, 6.559, 16.894], [7.422, 3.266, 24.383], [5.7, 6.634, 22.484], [9.344, 5.078, 19.799], [6.81, 1.176, 22.953], [2.856, 3.276, 20.168], [3.094, 5.243, 23.576], [6.673, 6.961, 18.431], [2.4, 1.07, 14.131], [0.095, 10.235, 20.314], [0.864, 2.973, 16.49], [2.251, 3.32, 23.745], [-0.093, 8.749, 18.17], [8.129, 6.795, 19.828], [3.084, 4.317, 17.944], [4.323, 7.072, 23.858], [1.504, 1.451, 22.153], [0.458, 6.77, 22.313], [3.282, 1.093, 16.026], [5.428, 10.432, 20.301], [4.783, 4.599, 24.362], [2.885, 6.581, 19.621], [1.355, 10.353, 18.631], [4.909, 0.936, 18.049], [9.182, 8.662, 19.823], [5.612, 3.113, 23.443], [0.132, 3.268, 20.274], [6.78, 3.503, 18.278], [1.146, 5.811, 11.466], [-0.447, 1.253, 16.169], [0.362, 4.977, 18.369], [5.139, 3.619, 13.88], [9.407, 8.318, 14.78], [-0.65, 4.606, 16.316], [3.159, 5.018, 16.112], [5.347, 8.522, 18.353], [4.617, 5.425, 15.275], [5.758, 10.101, 13.625], [-0.192, 1.427, 14.486], [8.897, 2.586, 16.456], [-0.195, 6.794, 16.722], [1.363, 3.094, 14.078], [9.015, 10.248, 16.45], [9.081, 8.21, 16.402], [3.509, 3.051, 15.624], [7.551, 3.211, 13.281], [1.262, 0.243, 16.55], [4.826, 0.215, 15.459], [9.79, 4.254, 14.258], [2.431, 8.679, 18.305], [7.853, 8.791, 18.239], [6.259, 3.229, 16.699]]}, "run_times": ["melt and quench of 2 cells with the learned potential PET-MAD, 64 runs (170 atoms): 2,502 to 6,261 s each on 4 vCPUs (AMD EPYC, Intel Xeon).", "r²SCAN relaxation, 128 runs (170 atoms): 121 to 1,230 s each on 16 vCPUs (AMD EPYC, Intel Xeon).", "HSE06 single point, 4 runs (170 atoms): 420 to 879 s each on 16 vCPUs (AMD EPYC)."]}